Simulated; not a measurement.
{"formula": "Mn6TiO12", "space_group": "P-1", "property": "magnetic ground state among collinear orders", "method": {"name": "r²SCAN+U (U = 1.7 eV on Mn and 1.4 eV on Ti)", "program": "dft", "known_error": "On oxides and halides with a U in our tests, it told rightly whether a magnet has a net moment or is an antiferromagnet in 158 of 184, missed measured ordered moments by 0.3 μB on average, and gave an order to 10 of 11 that really have none. Its competing phases and elements may have used any of our builds. Put on one zero, their energies agreed within 0.13 meV per atom in nine of ten, but about one magnetic run in fifty ended in another state."}, "notes": ["The moments are spins alone, and a site's is that within a sphere whose radius is about 0.4 of its atom's shortest bond.", "A label such as Mn1 counts that element's sites, in the structure's order.", "In our tests on oxides, the gap in r²SCAN with a U missed measured ones by 0.5 eV on average, and was about as often too wide as too narrow.", "With a U, an order of the d orbitals can distort a crystal far more than it really does."], "caution": "Some of these results are doubtful; see the notes after them.", "structure": {"cell": {"a": 5.718, "b": 5.901, "c": 6.039, "alpha": 100.04, "beta": 100.22, "gamma": 101.28}, "sites": [["Mn", "2i", 0.1353, 0.3084, 0.587], ["Mn", "2i", 0.2779, 0.6275, 0.0968], ["Mn", "2i", 0.3856, 0.8522, 0.646], ["Ti", "1a", 0, 0, 0], ["O", "2i", 0.0713, 0.8966, 0.6932], ["O", "2i", 0.1123, 0.3128, 0.9737], ["O", "2i", 0.1716, 0.6141, 0.3905], ["O", "2i", 0.3323, 0.9626, 0.1283], ["O", "2i", 0.3738, 0.5947, 0.7978], ["O", "2i", 0.3987, 0.1652, 0.5585]], "relaxed_in": "r²SCAN+U (U = 1.7 eV on Mn and 1.4 eV on Ti)", "starting_structure": "a calculated one from the Alexandria database"}, "values": {"magnetic_order": "ferromagnetic", "kind_of_order_is_decided_in_this_method": true, "net_moment_μB_per_formula_unit": 22.0, "magnetisation_T": 1.34, "site_moments_μB": {"Mn1": 3.34, "Mn2": 3.3, "Mn3": 2.82, "Ti": 0.07, "O2": 0.05, "O4": -0.04, "O5": -0.07, "O6": -0.06, "O3": -0.06}, "list_of_orders": [{"order": "parallel spins", "energy_meV_per_magnetic_atom": 0}, {"order": "spins opposed in none of the Mn1–Mn3 pairs at 2.95 Å, all of the Mn2–Mn2 pairs at 3.15 Å, none of the Mn1–Mn3 pairs at 3.18 Å, all of the Mn1–Mn2 pairs at 3.19 Å and none of the Mn1–Mn3 pairs at 3.51 Å", "energy_meV_per_magnetic_atom": 14.7}, {"order": "spins opposed in none of the Mn1–Mn3 pairs at 2.95 Å, none of the Mn2–Mn2 pairs at 3.15 Å, all of the Mn1–Mn3 pairs at 3.18 Å, none of the Mn1–Mn2 pairs at 3.19 Å and none of the Mn1–Mn3 pairs at 3.51 Å", "energy_meV_per_magnetic_atom": 15.8}, {"order": "spins opposed in all of the Mn1–Mn3 pairs at 2.95 Å, all of the Mn2–Mn2 pairs at 3.15 Å, none of the Mn1–Mn3 pairs at 3.18 Å, none of the Mn1–Mn2 pairs at 3.19 Å and all of the Mn1–Mn3 pairs at 3.51 Å", "energy_meV_per_magnetic_atom": 27}]}, "ground_state": {"method": "r²SCAN+U", "program": "dft", "energy_above_hull_meV_per_atom": 85}, "notes_on_the_results": {"notes": ["By their coarse meshes of k-points, the list's energies can be several meV off.", "The crystal's relaxation began in space group R-3 with 19 atoms in the primitive cell, and didn't keep that symmetry.", "This is the lowest state found from 30 collinear starts. The list's distances and energies, per Mn, are from rougher runs with fewer k-points, on one structure close to the final one. With the two compared states relaxed and with the full k-points, the best other state (spins opposed in none of the Mn1–Mn3 pairs at 2.95 Å, none of Mn2–Mn2 at 3.15 Å, all of Mn1–Mn3 at 3.18 Å, none of Mn1–Mn2 at 3.19 Å and none of Mn1–Mn3 at 3.51 Å) lies 13.8 meV per Mn higher. The gap depends on the magnetic order: on the k-points of the final runs in r²SCAN+U, an order with opposed spins at +13.8 meV per Mn has a gap about 0.4 eV wider than the given order's. The comparison of the orders leaves out another run of the search, which is antiferromagnetic, with a net 0.0 μB per formula unit, and lies 6.8 meV per Mn above this state. The list leaves out further states, from +19.3 up.", "Parallel spins gain 103 meV per Mn by a distortion that changes the crystal's symmetry, to which an opposed order led, and the comparison allows for that.", "The electrons with a U may settle in several states, and this is the lowest that a search found in this cell. The orbitals with a U have less symmetry than the starting structure, and the atoms were free to follow."]}}